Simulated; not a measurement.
{"formula": "SrMgAu5", "space_group": "I-4m2", "property": "Bader charges", "method": {"name": "r²SCAN, with Bader's analysis of the density", "program": "our DFT code", "known_error": "In our tests on over 100 crystals, our DFT code's and VASP's mean charges of an element differed by 0.01 e in the median, and by about 0.3 e at most, in perchlorates, where our DFT code's match a calculation with all the electrons."}, "notes": ["Sites are numbered by element in the order of the structure's list, and are given only where an element's atoms differ by 0.05 e or more.", "A Bader charge is not an oxidation state: in a salt it's usually smaller, and in an alloy it also counts how the atoms share the space.", "Our own script averages the atoms' charges, and gives any maximum of the density on a bond between two like atoms of a non-metal or metalloid to those atoms.", "Electrons between the atoms, as in an electride, count as an atom's unless the density has a maximum there.", "The values leave out spin–orbit coupling."], "values": {"mean_charges_e": {"Sr": 1.46, "Mg": 1.62, "Au": -0.62}, "charges_of_unlike_sites_e": {"Au1": -0.52, "Au2": -0.64}, "mean_basin_volumes_Å3": {"Sr": 17.2, "Mg": 6.0, "Au": 23.6}}, "structure": {"cell": {"a": 7.224, "c": 5.413}, "sites": [["Sr", "2a", 0, 0, 0], ["Mg", "2c", 0, 0.5, 0.25], ["Au", "2d", 0, 0.5, 0.75], ["Au", "8g", 0.304, 0.304, 0]], "relaxed_in": "r²SCAN", "starting_structure": "a calculated one, made by putting other elements into a structure from the Materials Project or the Crystallography Open Database and relaxing it with the learned potential PET-OMat"}, "ground_state": {"method": "r²SCAN", "program": "our DFT code", "energy_above_hull_meV_per_atom": 0, "magnetic_order": "none"}, "run_times": {"this_property": ["Our DFT code, r²SCAN single point with Bader charges (7 atoms, 9×9×9 k-mesh): 28 s on 4 vCPUs (AMD EPYC)."]}}